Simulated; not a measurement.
{"formula": "MnHfV2O6", "space_group": "P1", "property": "Bader charges", "method": {"name": "r²SCAN+U (U = 1.7 eV on Mn and 1 eV on V), with Bader's analysis of the density", "program": "our DFT code", "known_error": "In our tests on over 100 crystals, our DFT code's and VASP's mean charges of an element differed by 0.01 e in the median, and by about 0.3 e at most, in perchlorates, where our DFT code's match a calculation with all the electrons."}, "notes": ["A Bader charge is not an oxidation state: in a salt it's usually smaller, and in an alloy it also counts how the atoms share the space.", "Our own script averages the atoms' charges, and gives any maximum of the density on a bond between two like atoms of a non-metal or metalloid to those atoms.", "The values leave out spin–orbit coupling.", "The remaining notes are on the crystal's structure and ground state.", "In our tests on oxides, the gap in r²SCAN with a U missed measured ones by 0.5 eV on average, and was about as often too wide as too narrow.", "r²SCAN+U can choose the wrong magnetic order, or give one to a crystal that really has none."], "structure": {"cell": {"a": 5.21, "b": 5.227, "c": 5.527, "alpha": 89.37, "beta": 117.92, "gamma": 119.78}, "sites": [["Mn", "1a", 0, 0, 0], ["Hf", "1a", 0.9949, 0.4933, 0.4792], ["V", "1a", 0.5768, 0.2874, 0.859], ["V", "1a", 0.5778, 0.7906, 0.3597], ["O", "1a", 0.0712, 0.4104, 0.1486], ["O", "1a", 0.0904, 0.18, 0.646], ["O", "1a", 0.4666, 0.8913, 0.6401], ["O", "1a", 0.495, 0.0734, 0.1541], ["O", "1a", 0.7406, 0.6648, 0.1589], ["O", "1a", 0.742, 0.5577, 0.6405]], "relaxed_in": "r²SCAN+U (U = 1.7 eV on Mn and 1 eV on V)", "starting_structure": "a calculated one from the Alexandria database"}, "values": {"mean_charges_e": {"Mn": 1.54, "Hf": 2.66, "V": 1.95, "O": -1.35}, "mean_basin_volumes_Å3": {"Mn": 10.1, "Hf": 10.2, "V": 8.0, "O": 12.4}}, "ground_state": {"method": "r²SCAN+U", "program": "our DFT code", "energy_above_hull_meV_per_atom": 80, "magnetic_order": "ferrimagnetic"}, "run_times": {"this_property": ["Our DFT code, r²SCAN+U single point with Bader charges (10 atoms, 7×7×7 k-mesh, spin-polarised): 54 s on 16 vCPUs (AMD EPYC)."]}}